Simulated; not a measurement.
{"formula": "Tb5Br8", "space_group": "C2/m", "property": "band gap", "method": {"name": "HSE06, without phonons or spin–orbit coupling", "program": "our DFT code", "known_error": "In our tests HSE06 left no gap in two magnets that are measured to have one of about 1 eV or more."}, "notes": ["The calculation keeps the crystal's symmetry, so it could miss a gap that needs orbitals or charges to order, or atoms to pair.", "The remaining notes are on the crystal's structure and ground state.", "Tb is calculated as trivalent, with its 4f electrons held in the core, so their moment and levels are left out. Its PAW file is pslibrary's, regenerated with an added f projector that was set by agreement with VASP.", "Without a U, r²SCAN+rVV10 can turn an insulating oxide or halide with moments into a metal.", "r²SCAN+rVV10 can give a metal moments that are too large, or that the real one lacks, and can choose the wrong order."], "caution": "Some of these results are doubtful; see the notes after them.", "values": {"band_gap_eV": 0.0, "sizes_of_the_largest_moments_within_atomic_spheres_μB": {"Tb": 0.38}}, "structure": {"cell": {"a": 19.773, "b": 3.87, "c": 13.875, "beta": 132.05}, "sites": [["Tb", "2a", 0, 0, 0], ["Tb", "4i", 0.149, 0, 0.662], ["Tb", "4i", 0.4835, 0, 0.6248], ["Br", "4i", 0.0381, 0, 0.2356], ["Br", "4i", 0.2901, 0, 0.4214], ["Br", "4i", 0.3251, 0, 0.1599], ["Br", "4i", 0.3613, 0, 0.8978]], "relaxed_in": "r²SCAN+rVV10", "starting_structure": "a calculated one from the Materials Project"}, "ground_state": {"method": "r²SCAN+rVV10", "program": "our DFT code", "energy_above_hull_meV_per_atom": 61, "band_gap_eV": 0.0, "magnetic_order_without_4f_moments": "ferrimagnetic", "kind_of_order_is_decided_in_this_method": false}, "notes_on_the_results": {"notes": ["Neither spin has a gap at the Fermi level in HSE06.", "HSE06's run for the gap ends with other moments than the ground state's: the net moment per formula unit goes from 0.50 to 0.83 μB.", "The remaining notes are on the crystal's structure and ground state.", "The magnetic order is undecided, since the lowest states are too close to rank with confidence.", "In its magnetic order, a distortion shifts atoms by up to 0.01 Å, which is averaged out in the structure that is given."]}, "run_times": {"this_property": ["Our DFT code, HSE06 single point with band energies (26 atoms, 12 k-points, bands at 7 k-points, spin-polarised): 21 min on 32 vCPUs (AMD EPYC)."]}}